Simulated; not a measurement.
{"formula": "Er2Sn2O7", "space_group": "Fd-3m", "property": "refractive index and optical absorption", "method": {"name": "r²SCAN by independent particles, moved to HSE06's gap, without excitons, local fields, phonons or spin–orbit coupling", "program": "our DFT code"}, "notes": ["The 4f electrons of Er are held in the core, so every transition from or to them is missing, and the real crystal can absorb light below these onsets.", "The remaining notes are on the crystal's structure and ground state.", "Er is calculated as trivalent, with its 4f electrons held in the core, so their moment and levels are left out. Its PAW file is pslibrary's, regenerated with an added f projector that was set by agreement with VASP.", "The gap in r²SCAN is usually too narrow, but the 4f levels that are left out, above all Pr's and Tb's, can really lie inside a wide gap, and make the real one narrower still.", "The ground state's values with spin–orbit coupling are our DFT code's without it, plus the changes that VASP finds in r²SCAN, since our DFT code can't add it with our PAW files that hold 4f electrons in the core."], "values": {"refractive_index_at_long_wavelengths": 1.94, "electronic_permittivity": 3.75, "refractive_index_at_589_nm": 1.97, "abbe_number": 43, "onset_of_direct_absorption_at_1_per_μm_eV": 5.14, "onset_above_band_gap_eV": 0.62, "onset_of_direct_absorption_at_10_per_μm_eV": 5.75, "direct_absorption_at_589_nm_per_μm": 0, "efficiency_of_an_ideal_solar_cell_0.5_μm_thick_by_direct_absorption_percent": 0.0}, "structure": {"origin_choice": 2, "cell": {"a": 10.328}, "sites": [["Er", "16c", 0, 0, 0], ["Sn", "16d", 0.5, 0.5, 0.5], ["O", "8a", 0.125, 0.125, 0.125], ["O", "48f", 0.4105, 0.125, 0.125]], "relaxed_in": "r²SCAN", "starting_structure": "a calculated one from the Materials Project"}, "ground_state": {"method": "r²SCAN", "program": "our DFT code", "energy_above_hull_meV_per_atom": 0, "magnetic_order_without_4f_moments": "none"}, "notes_on_the_results": {"notes": ["Every transition is moved up by 0.94 eV, which makes the least direct gap 4.52 eV, as in HSE06. That is also its band gap.", "The transition across r²SCAN's least direct gap, at Γ, is forbidden or nearly so: its Kane energy 2|p|²/m is under 0.01 eV. The first transition at that point whose mean Kane energy is 1 eV or more lies 0.62 eV higher.", "Direct absorption that is under 1 per μm, but can still matter in a thick piece, begins at the least direct gap of 4.52 eV.", "Up to 12 eV, the mean ε₂, smoothed, has peaks of 2.2 at 6.6 eV, 5.7 at 8.3 eV, 5.9 at 8.8 eV and 4.0 at 10.1 eV.", "The onsets share the error of HSE06's gap. In our tests on crystals other than halides to which it gave 4 to 6 eV, HSE06 missed 14 measured band gaps by 0.4 eV on average, nearly always too narrow, and 28 edges of absorption by as much, either way."], "on_the_method": {"known_error": "We have no test with 4f electrons held in the core, and in our tests on 54 other crystals with direct gaps over 1.2 eV, it missed the refractive index measured below the gap by 3% on average."}}, "run_times": {"this_property": ["Our DFT code, HSE06 single point with band energies (22 atoms, 3×3×3 k-mesh, bands at 3 k-points): 69 s on 16 vCPUs (AMD EPYC).", "Our DFT code, r²SCAN single point with independent-particle optics, 2 runs (22 atoms, 4×4×4 k-mesh): 13 s (1 k-point for the optics, 57 empty bands) and 2.5 min (82 empty bands) on 4 vCPUs (AMD EPYC).", "Together these used 29 vCPU-minutes."]}}